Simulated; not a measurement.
{"formula": "Y2FeB6", "space_group": "Pbam", "property": "electric field gradients and quadrupole couplings", "method": {"name": "r²SCAN", "program": "dft", "known_error": "In our tests on 74 crystals, 83 quadrupole couplings of various elements lay typically 10% from the measured ones, and within 25% four times in five, though small ones can be far off."}, "notes": ["The gradients are for atoms at rest. Vzz is the tensor's principal value of largest size. A coupling is the size of eQVzz/h, for the isotope's tabulated quadrupole moment Q (Stone, IAEA, INDC(NDS)-0833, 2021). A site's number counts its element's sites in the structure's order.", "The remaining notes are on the crystal's structure and ground state.", "r²SCAN puts the magnetic metals Cr, Fe and Co too low in energy beside many of their compounds, so one that has been made can seem unstable, most of all where that element is among its competing phases."], "caution": "Some of these results are doubtful; see the notes after them.", "structure": {"cell": {"a": 9.106, "b": 11.454, "c": 3.554}, "sites": [["Y", "4g", 0.0566, 0.1288, 0], ["Y", "4g", 0.175, 0.4143, 0], ["Fe", "4g", 0.1386, 0.6791, 0], ["B", "4h", 0.0128, 0.2881, 0.5], ["B", "4h", 0.0545, 0.5685, 0.5], ["B", "4h", 0.1128, 0.9689, 0.5], ["B", "4h", 0.1333, 0.8133, 0.5], ["B", "4h", 0.211, 0.2328, 0.5], ["B", "4h", 0.2454, 0.5815, 0.5]], "relaxed_in": "r²SCAN", "starting_structure": "a calculated one from the Open Quantum Materials Database"}, "values": {"sites": {"Y1": {"Vzz_1e21_V_per_m2": -1.33, "asymmetry": 0.57}, "Y2": {"Vzz_1e21_V_per_m2": -3.48, "asymmetry": 0.05}, "Fe": {"Vzz_1e21_V_per_m2": 5.61, "asymmetry": 0.66}, "B1": {"Vzz_1e21_V_per_m2": -0.57, "asymmetry": 0.85, "Vzz_axis": "at 28° to its shortest bond (to B)", "isotope": "11B", "quadrupole_coupling_size_MHz": 0.56, "highest_NQR_line_MHz": 0.312}, "B2": {"Vzz_1e21_V_per_m2": 0.89, "asymmetry": 0.15, "Vzz_axis": "along c", "isotope": "11B", "quadrupole_coupling_size_MHz": 0.869, "highest_NQR_line_MHz": 0.436}, "B3": {"Vzz_1e21_V_per_m2": 0.96, "asymmetry": 0.01, "Vzz_axis": "at 66° to its shortest bond (to B)", "isotope": "11B", "quadrupole_coupling_size_MHz": 0.946, "highest_NQR_line_MHz": 0.473}, "B4": {"Vzz_1e21_V_per_m2": 1.11, "asymmetry": 0.54, "Vzz_axis": "along c", "isotope": "11B", "quadrupole_coupling_size_MHz": 1.09, "highest_NQR_line_MHz": 0.572}, "B5": {"Vzz_1e21_V_per_m2": -0.88, "asymmetry": 0.8, "Vzz_axis": "at 15° to its shortest bond (to B)", "isotope": "11B", "quadrupole_coupling_size_MHz": 0.864, "highest_NQR_line_MHz": 0.476}, "B6": {"Vzz_1e21_V_per_m2": 0.76, "asymmetry": 0.43, "Vzz_axis": "along c", "isotope": "11B", "quadrupole_coupling_size_MHz": 0.748, "highest_NQR_line_MHz": 0.385}}}, "ground_state": {"method": "r²SCAN", "program": "dft", "energy_above_hull_meV_per_atom": 8, "magnetic_order": "none"}, "notes_on_the_results": {"notes": ["By Löwdin's projections, B2's p orbital along the axis of Vzz holds 0.85 electrons, and the two across it 0.87 each on average; B3's p orbital along the axis of Vzz holds 0.77 electrons, and the two across it 0.91 each on average; B4's p orbital along the axis of Vzz holds 0.83 electrons, and the two across it 0.88 each on average. These counts move charge from anions to cations, so they compare only between sites with like neighbours, and to about 0.03 electron. In our tests an imbalance of under 0.2 electron followed the gradient poorly.", "At Y1, Y2 and Fe, a coarser mesh of k-points may change the gradient by up to a quarter, or by 0.04 × 10²¹ V/m² where it is small.", "Where the asymmetry is near 1, Vzz's sign and axis say little."]}, "run_times": {"this_property": ["r²SCAN single point with electric field gradients, 2 runs (36 atoms): 11 s (144 k-points) and 24 s (264 k-points) on 16 vCPUs.", "r²SCAN single point (36 atoms, 240 k-points): 33 s on 16 vCPUs (Intel Xeon).", "Together these used 18 vCPU-minutes."]}}